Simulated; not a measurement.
{"formula": "Nb3Au2", "space_group": "I4/mmm", "property": "electron–phonon coupling and superconductivity", "method": {"name": "Harmonic phonons and their coupling to the electrons by linear response in r²SCAN, without spin–orbit coupling, and then the isotropic Eliashberg equations, with an assumed μ* of 0.13, the conventional value (arXiv:cond-mat/9604124), which we take at the phonons' root mean square energy", "program": "dft", "known_error": "In our tests on 39 superconductors it gave 0.3 to 5.5 times the measured transition temperature, and typically 1.3 times, on 20 its λ was typically 1.5 times the value inferred from experiment, and a few metals that hardly superconduct, or don't, got transitions of up to 12 K."}, "notes": ["The mesh of phonons stands for a supercell 14 Å wide. The electrons' smearing of 0.4 eV, with which the phonons were calculated, can hide a weak charge-density wave. For the sums over the Fermi surface, the phonons and their coupling were interpolated onto a much denser mesh.", "Spin–orbit coupling is left out, which may matter with Au.", "Our own script gets the gap at 0 K, which is Δ and not 2Δ, from the isotropic transition by Mitrović's fit, the coherence length from that gap, and the penetration depth from λ and the plasma energy, as means over directions for a crystal without defects."], "caution": "Some of these results are doubtful; see the notes after them.", "values": {"electron_phonon_coupling_lambda": 0.49, "lambda_by_the_element_that_moves": {"Nb": 0.31, "Au": 0.19}, "three_lowest_branches_share_of_lambda_percent": 25, "most_strongly_coupled_share_of_the_zone_that_gives_half_of_lambda_percent": 45, "superconducting_temperature_K": 1.1, "superconducting_temperature_at_other_mu_star_K": {"0.10": 1.9, "0.16": 0.52}, "superconducting_temperature_anisotropic_K": 1.3, "superconducting_temperature_by_mcmillans_formula_K": 1.2, "superconducting_temperature_by_allen_and_dynes_formula_K": 1.3, "superconducting_gap_meV": 0.16, "gap_spread_percent": 75, "london_penetration_depth_nm": 56, "coherence_length_nm": 380, "sommerfeld_coefficient_with_phonon_enhancement_mJ_per_K2_per_mol_of_formula_units": 12, "states_of_both_spins_at_fermi_level_per_eV_per_atom": 0.66, "plasma_energy_eV": 4.3, "root_mean_square_fermi_speed_1e6_m_per_s": 0.43, "coupling_weighted_logarithmic_mean_phonon_energy_meV": 15, "coupling_weighted_root_mean_square_phonon_energy_meV": 19, "lambda_times_mean_square_phonon_energy_meV2": 170, "phonon_energy_below_which_half_of_lambda_lies_meV": 19, "highest_phonon_energy_meV": 31}, "structure": {"cell": {"a": 3.403, "c": 15.278}, "sites": [["Nb", "2a", 0, 0, 0], ["Nb", "4e", 0, 0, 0.3999], ["Au", "4e", 0, 0, 0.1994]], "relaxed_in": "r²SCAN", "starting_structure": "a measured one from the Crystallography Open Database"}, "ground_state": {"method": "r²SCAN", "program": "dft", "energy_above_hull_meV_per_atom": 0, "magnetic_order": "none"}, "notes_on_the_results": {"notes": ["The anisotropic transition temperature is from equations that let the gap vary over the Fermi surface, and follow the density of states away from the Fermi level. At a quarter of that temperature, the middle 90% of the states at the Fermi level have gaps of 0.12 to 0.25 meV, a spread of 75% of their mean.", "With an eighth of the points on the mesh for the Fermi surface, λ comes out 3% lower, and the transition 0.2 K lower. The full mesh's density of states is within 3% of the converged one. The phonons' own mesh wasn't refined. The phonons were calculated directly at none of the wavevectors that would double the primitive cell, so an instability there could be missed."]}, "run_times": {"this_property": ["r²SCAN single point, 2 runs (5 atoms): 4 s (100 k-points) and 13 s (1,125 k-points) on 4 vCPUs (Intel Xeon).", "r²SCAN relaxation (5 atoms, 512 k-points, 4 steps): 13 s on 4 vCPUs (Intel Xeon Platinum 8259CL).", "r²SCAN DFPT electron–phonon coupling with its ground state, Boltzmann resistivity and Eliashberg equations (5 atoms, 200 k-points, 25-point q-mesh, 5,400-point fine k- and q-mesh): 46 min on 16 vCPUs (AMD EPYC).", "Together these used 12 vCPU-hours."]}}